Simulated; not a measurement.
{"series": "A free film of monoclinic (P2₁/c) Hf0.5Zr0.5O2 with (110) faces, 8 layers of cations thick, at its crystal's own lattice, with n × (O added as a peroxide) on each face of the cell", "what_changes": "the number n", "about": "These values are gathered from the members' own records, and the series may have further members that aren't given here. A pair of members is compared in the methods that have both. The methods disagree on it if two put it in opposite orders, each by more than any stated margin, and it's otherwise too close to tell if one is within that margin. Signs are counted likewise. A percentage is null where the mean size is within the margin. Agreement between methods doesn't show that they're right.", "quantities": [{"quantity": "the mean surface energy of its two faces, against free O2 at 0 K, in J/m²", "methods_and_checks": ["Single points, in VASP unless another code is named, on r²SCAN+rVV10 structures that the learned potential PET-MAD searched, at 0 K with static nuclei. One-shot HSE06 is HSE06's energy and levels on r²SCAN+rVV10's orbitals, without self-consistency. It hasn't been checked against measurements. A search with twice the effort, from another seed, found a lower form, by over 0.02 J/m², in 3 of 34 films with an ending or moved ions that keep their phase. The largest gain was 0.09 J/m², or 8% of their mean surface energy. The records give the forms so found, but a film with no such start may have missed as much."], "members": [{"member": "n = 1", "r²SCAN+rVV10": 1.833, "r²SCAN": 1.657, "PBEsol": 1.489, "LDA": 1.552, "one-shot HSE06": 1.603, "HSE06": 1.596}, {"member": "n = 3", "r²SCAN+rVV10": 2.35, "r²SCAN": 2.265, "PBEsol": 1.952, "LDA": 1.766, "one-shot HSE06": 2.323}], "agreement": {"margin": 0.02, "all methods": {"on_each_member's_sign": {"agree": 2, "disagree": 0}, "on_each_pair's_order": {"agree": 1, "disagree": 0}}, "r²SCAN against r²SCAN+rVV10": {"on_each_member's_sign": {"agree": 2, "disagree": 0}, "on_each_pair's_order": {"agree": 1, "disagree": 0}, "mean_difference": -0.13, "mean_absolute_difference_as_percent_of_the_mean_size": 6.2, "mean_absolute_difference_in_changes_between_members_as_percent_of_their_mean_size": 17.6}, "PBEsol against r²SCAN+rVV10": {"on_each_member's_sign": {"agree": 2, "disagree": 0}, "on_each_pair's_order": {"agree": 1, "disagree": 0}, "mean_difference": -0.371, "mean_absolute_difference_as_percent_of_the_mean_size": 17.7, "mean_absolute_difference_in_changes_between_members_as_percent_of_their_mean_size": 10.4}, "LDA against r²SCAN+rVV10": {"on_each_member's_sign": {"agree": 2, "disagree": 0}, "on_each_pair's_order": {"agree": 1, "disagree": 0}, "mean_difference": -0.432, "mean_absolute_difference_as_percent_of_the_mean_size": 20.7, "mean_absolute_difference_in_changes_between_members_as_percent_of_their_mean_size": 58.6}, "one-shot HSE06 against r²SCAN+rVV10": {"on_each_member's_sign": {"agree": 2, "disagree": 0}, "on_each_pair's_order": {"agree": 1, "disagree": 0}, "mean_difference": -0.129, "mean_absolute_difference_as_percent_of_the_mean_size": 6.1, "mean_absolute_difference_in_changes_between_members_as_percent_of_their_mean_size": 39.3}}}, {"quantity": "the film's energy over the compound's usual crystal, against free O2 at 0 K, in meV per cation", "methods_and_checks": ["Single points, in VASP unless another code is named, on r²SCAN+rVV10 structures that the learned potential PET-MAD searched, at 0 K with static nuclei. One-shot HSE06 is HSE06's energy and levels on r²SCAN+rVV10's orbitals, without self-consistency. It hasn't been checked against measurements. A search with twice the effort, from another seed, found a lower form, by over 0.02 J/m², in 3 of 34 films with an ending or moved ions that keep their phase. The largest gain was 0.09 J/m², or 8% of their mean surface energy. The records give the forms so found, but a film with no such start may have missed as much."], "members": [{"member": "n = 1", "r²SCAN+rVV10": 546.7, "r²SCAN": 494.2, "PBEsol": 444.0, "LDA": 462.8, "one-shot HSE06": 477.8, "HSE06": 475.8}, {"member": "n = 3", "r²SCAN+rVV10": 700.8, "r²SCAN": 675.4, "PBEsol": 581.8, "LDA": 526.5, "one-shot HSE06": 692.5}], "agreement": {"margin": 3.0, "all methods": {"on_each_member's_sign": {"agree": 2, "disagree": 0}, "on_each_pair's_order": {"agree": 1, "disagree": 0}}, "r²SCAN against r²SCAN+rVV10": {"on_each_member's_sign": {"agree": 2, "disagree": 0}, "on_each_pair's_order": {"agree": 1, "disagree": 0}, "mean_difference": -39.0, "mean_absolute_difference_as_percent_of_the_mean_size": 6.2, "mean_absolute_difference_in_changes_between_members_as_percent_of_their_mean_size": 17.6}, "PBEsol against r²SCAN+rVV10": {"on_each_member's_sign": {"agree": 2, "disagree": 0}, "on_each_pair's_order": {"agree": 1, "disagree": 0}, "mean_difference": -111.0, "mean_absolute_difference_as_percent_of_the_mean_size": 17.8, "mean_absolute_difference_in_changes_between_members_as_percent_of_their_mean_size": 10.6}, "LDA against r²SCAN+rVV10": {"on_each_member's_sign": {"agree": 2, "disagree": 0}, "on_each_pair's_order": {"agree": 1, "disagree": 0}, "mean_difference": -129.0, "mean_absolute_difference_as_percent_of_the_mean_size": 20.7, "mean_absolute_difference_in_changes_between_members_as_percent_of_their_mean_size": 58.7}, "one-shot HSE06 against r²SCAN+rVV10": {"on_each_member's_sign": {"agree": 2, "disagree": 0}, "on_each_pair's_order": {"agree": 1, "disagree": 0}, "mean_difference": -38.6, "mean_absolute_difference_as_percent_of_the_mean_size": 6.2, "mean_absolute_difference_in_changes_between_members_as_percent_of_their_mean_size": 39.3}}}, {"quantity": "the film's gap, in eV", "methods_and_checks": ["Single points, in VASP unless another code is named, on r²SCAN+rVV10 structures that the learned potential PET-MAD searched, at 0 K with static nuclei. One-shot HSE06 is HSE06's energy and levels on r²SCAN+rVV10's orbitals, without self-consistency. The crystals' ionisation energies in HSE06, one-shot or self-consistent, against 9 from photoemission on oxides and GaN: 7% off on average (our mark is 10%), and 3 are too large in size; the changes between them are 71% off (mark 50%), and 24 of 27 go the right way. This missed our marks. A search with twice the effort, from another seed, found a lower form, by over 0.02 J/m², in 3 of 34 films with an ending or moved ions that keep their phase. The largest gain was 0.09 J/m², or 8% of their mean surface energy. The records give the forms so found, but a film with no such start may have missed as much. One-shot gaps are wider than self-consistent ones by 10% in TiO2, 32% in CeO2, and within 5% of them in our other compounds that had both."], "members": [{"member": "n = 1", "r²SCAN+rVV10": 3.72, "one-shot HSE06": 5.11, "HSE06": 5.02}, {"member": "n = 3", "r²SCAN+rVV10": 3.02, "one-shot HSE06": 4.45}], "agreement": {"margin": 0.05, "all methods": {"on_each_member's_sign": {"agree": 2, "disagree": 0}, "on_each_pair's_order": {"agree": 1, "disagree": 0}}, "one-shot HSE06 against r²SCAN+rVV10": {"on_each_member's_sign": {"agree": 2, "disagree": 0}, "on_each_pair's_order": {"agree": 1, "disagree": 0}, "mean_difference": 1.41, "mean_absolute_difference_as_percent_of_the_mean_size": 41.8, "mean_absolute_difference_in_changes_between_members_as_percent_of_their_mean_size": 5.7}}}, {"quantity": "the crystal's ionisation energy through the film's faces, as their mean, in eV", "methods_and_checks": ["Single points, in VASP unless another code is named, on r²SCAN+rVV10 structures that the learned potential PET-MAD searched, at 0 K with static nuclei. One-shot HSE06 is HSE06's energy and levels on r²SCAN+rVV10's orbitals, without self-consistency. The crystals' ionisation energies in HSE06, one-shot or self-consistent, against 9 from photoemission on oxides and GaN: 7% off on average (our mark is 10%), and 3 are too large in size; the changes between them are 71% off (mark 50%), and 24 of 27 go the right way. This missed our marks. A search with twice the effort, from another seed, found a lower form, by over 0.02 J/m², in 3 of 34 films with an ending or moved ions that keep their phase. The largest gain was 0.09 J/m², or 8% of their mean surface energy. The records give the forms so found, but a film with no such start may have missed as much. One-shot gaps are wider than self-consistent ones by 10% in TiO2, 32% in CeO2, and within 5% of them in our other compounds that had both."], "members": [{"member": "n = 1", "r²SCAN+rVV10": 6.59, "one-shot HSE06": 7.33, "HSE06": 7.27}, {"member": "n = 3", "r²SCAN+rVV10": 8.17, "one-shot HSE06": 8.91}], "agreement": {"margin": 0.05, "all methods": {"on_each_member's_sign": {"agree": 2, "disagree": 0}, "on_each_pair's_order": {"agree": 1, "disagree": 0}}, "one-shot HSE06 against r²SCAN+rVV10": {"on_each_member's_sign": {"agree": 2, "disagree": 0}, "on_each_pair's_order": {"agree": 1, "disagree": 0}, "mean_difference": 0.74, "mean_absolute_difference_as_percent_of_the_mean_size": 10.0, "mean_absolute_difference_in_changes_between_members_as_percent_of_their_mean_size": 0.0}}}, {"quantity": "the energy of the change from the bare film, against free O2 at 0 K, in eV for each (O added as a peroxide)", "methods_and_checks": ["Single points, in VASP unless another code is named, on r²SCAN+rVV10 structures that the learned potential PET-MAD searched, at 0 K with static nuclei. One-shot HSE06 is HSE06's energy and levels on r²SCAN+rVV10's orbitals, without self-consistency. It hasn't been checked against measurements. A search with twice the effort, from another seed, found a lower form, by over 0.02 J/m², in 3 of 34 films with an ending or moved ions that keep their phase. The largest gain was 0.09 J/m², or 8% of their mean surface energy. The records give the forms so found, but a film with no such start may have missed as much."], "members": [{"member": "n = 1", "r²SCAN+rVV10": 0.069, "r²SCAN": 0.194, "PBEsol": 0.093, "LDA": -0.208, "one-shot HSE06": 0.381, "HSE06": 0.374}, {"member": "n = 3", "r²SCAN+rVV10": 0.434, "r²SCAN": 0.548, "PBEsol": 0.398, "LDA": 0.101, "one-shot HSE06": 0.699}], "agreement": {"margin": 0.03, "all methods": {"on_each_member's_sign": {"agree": 1, "disagree": 1}, "on_each_pair's_order": {"agree": 1, "disagree": 0}}, "r²SCAN against r²SCAN+rVV10": {"on_each_member's_sign": {"agree": 2, "disagree": 0}, "on_each_pair's_order": {"agree": 1, "disagree": 0}, "mean_difference": 0.12, "mean_absolute_difference_as_percent_of_the_mean_size": 47.5, "mean_absolute_difference_in_changes_between_members_as_percent_of_their_mean_size": 3.0}, "PBEsol against r²SCAN+rVV10": {"on_each_member's_sign": {"agree": 2, "disagree": 0}, "on_each_pair's_order": {"agree": 1, "disagree": 0}, "mean_difference": -0.006, "mean_absolute_difference_as_percent_of_the_mean_size": 11.9, "mean_absolute_difference_in_changes_between_members_as_percent_of_their_mean_size": 16.4}, "LDA against r²SCAN+rVV10": {"on_each_member's_sign": {"agree": 1, "disagree": 1}, "on_each_pair's_order": {"agree": 1, "disagree": 0}, "mean_difference": -0.305, "mean_absolute_difference_as_percent_of_the_mean_size": 121.3, "mean_absolute_difference_in_changes_between_members_as_percent_of_their_mean_size": 15.3}, "one-shot HSE06 against r²SCAN+rVV10": {"on_each_member's_sign": {"agree": 2, "disagree": 0}, "on_each_pair's_order": {"agree": 1, "disagree": 0}, "mean_difference": 0.288, "mean_absolute_difference_as_percent_of_the_mean_size": 114.7, "mean_absolute_difference_in_changes_between_members_as_percent_of_their_mean_size": 12.9}}}, {"quantity": "the mean surface stress, in N/m", "methods_and_checks": ["Single points, in VASP unless another code is named, on r²SCAN+rVV10 structures that the learned potential PET-MAD searched, at 0 K with static nuclei. One-shot HSE06 is HSE06's energy and levels on r²SCAN+rVV10's orbitals, without self-consistency. It hasn't been checked against measurements. A search with twice the effort, from another seed, found a lower form, by over 0.02 J/m², in 3 of 34 films with an ending or moved ions that keep their phase. The largest gain was 0.09 J/m², or 8% of their mean surface energy. The records give the forms so found, but a film with no such start may have missed as much."], "members": [{"member": "n = 1", "r²SCAN+rVV10": 0.73}, {"member": "n = 3", "r²SCAN+rVV10": -1.75}]}]}